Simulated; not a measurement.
{"formula": "MgZn3O4", "space_group": "Cm", "property": "point defect", "of": {"defect": "interstitial H"}, "method": {"name": "HSE06 supercell at one k-point, with the atoms held where r²SCAN left them after a search in PBEsol, and corrected for its size", "program": "VASP 6.6.1, with our DFT code for the band gap and the permittivities, and pydefect 0.10.1 for the correction", "known_error": "Hydrogen's levels were 0.09 eV from measured ones on average in eight semiconductors, though in wide gaps it came out deep where a shallow state is also seen."}, "notes": ["Charges from +1 to −1 were calculated, in a supercell of 72 atoms whose images lie 9.8 Å apart. There, at one mean-value k-point, away from Γ, VASP relaxed twelve defect structures with PBEsol, and then, with r²SCAN, the best at each charge that the defect held. A relaxation stops, often at its first step in the second functional, once it is predicted to gain under 4 meV more in the first or 8 meV in the second, and that gain is counted. One that runs out of steps may have up to 50 meV left. The size correction (after Kumagai and Oba) uses a static permittivity of 7.6 to 8.6 by axis.", "Only its likeliest places were calculated, so a lower one may have been missed. Only the nearest neighbours are listed, so longer bonds may be left out.", "The remaining notes are on the crystal's structure and ground state.", "The gap of an oxide of Zn, Cd, In or tetravalent Sn in r²SCAN is often half the real one."], "caution": "Some of these results are doubtful; see the notes after them.", "structure": {"cell": {"a": 11.784, "b": 3.25, "c": 5.609, "beta": 118.43}, "sites": [["Mg", "2a", 0, 0, 0], ["Zn", "2a", 0.2474, 0, 0.9094], ["Zn", "2a", 0.4985, 0, 0.495], ["Zn", "2a", 0.7481, 0, 0.4147], ["O", "2a", 0.0565, 0, 0.7219], ["O", "2a", 0.3064, 0, 0.3042], ["O", "2a", 0.5571, 0, 0.2204], ["O", "2a", 0.8096, 0, 0.8084]], "relaxed_in": "r²SCAN", "starting_structure": "a calculated one from the Materials Project"}, "values": {"host_band_gap_eV": 3.08, "stable_charges": [1, 0], "transition_levels": [{"charges": "+1/0", "above_valence_band_eV": 3.02, "below_conduction_band_eV": 0.05, "kind": "shallow donor"}]}, "ground_state": {"method": "r²SCAN", "program": "our DFT code", "energy_above_hull_meV_per_atom": 25, "magnetic_order": "none"}, "notes_on_the_results": {"notes": ["VASP then ran HSE06 on three of the defect's structures and on the perfect cell, with the atoms held. Those are the states that were stable in r²SCAN or might become so, and the hybrid hasn't tested any other charge. The valence-band top is the perfect cell's highest level, moved by r²SCAN's step from its k-point to the true top, and the gap of 3.1 eV is HSE06's by our DFT code.", "As the Fermi level rises through the gap, the defect's charge goes from +1 to 0. (+1/0) is shallow: no deeper state of its electron was found, and a hydrogen-like model with a calculated band mass of 0.25 free-electron masses binds it by roughly 0.054 eV. No negative state was found to be stable in the gap (though the crossing (+1/−1) lies only 0.28 eV inside the conduction band).", "Counting from the valence-band top, the study from r²SCAN's energies, in the same gap, has (+1/0) shallow, about 0.054 eV from the conduction-band bottom by a hydrogen-like model.", "At a charge of +1, it has 1 O at 0.96 Å, and one Zn atom has moved 0.8 Å away from it.", "In HSE06 some of the charge is in a band at a charge of 0, so that state is left out.", "These further numbers aren't settled. A state at a charge of 0 isn't counted, since some of the charge is in a band. If it is counted, then by HSE06's own states, at +1, 0 and −1, (+1/0) lies 0.38 eV inside the conduction band. The energy of so spread an electron depends on the cell. At its one k-point, the perfect crystal's lowest empty level lies 0.84 eV above the conduction-band bottom, and the electron gains up to 0.15 eV by exchange with itself.", "A shallow level's depth isn't the hybrid's own, since the model takes its mass and permittivity from the study in r²SCAN. HSE06 often makes so wide a gap too narrow, by a few tenths of an eV or, in the widest, by over 2 eV, so levels may lie further from one edge or both than is given, and one just inside the true gap may be missed."]}, "run_times": {"this_property": ["Our DFT code, r²SCAN single point (8 atoms, 96 k-points): 5 s on 4 vCPUs (AMD EPYC 9R45).", "Our DFT code, HSE06 single point with band energies (8 atoms, 108 k-points, bands at 1 k-point): 26 s on 16 vCPUs (AMD EPYC).", "Our DFT code, r²SCAN single point with band energies (8 atoms, 225 k-points, bands at 4 k-points): 7 s on 4 vCPUs (Intel Xeon 6975P-C).", "Our DFT code, r²SCAN DFPT Γ-point phonons, permittivity and Born charges with their ground state (8 atoms, 160 k-points, further k-points of its own for the field's response): 1.8 min on 4 vCPUs (AMD EPYC 9R45).", "pydefect, finite-size charge corrections, 14 runs: 2 to 3 s each on 4 vCPUs (AMD EPYC), summing to 34 s.", "Its runs, timed or not, include those on the perfect crystal, and the semilocal search for the defect's structures."]}}